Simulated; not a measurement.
{"fragment": "SiCl2F", "formula": "SiCl2F", "face": "Mo₅Si₃(110)", "about": "Part of a network of reactions for the thermal atomic layer deposition of Mo5Si3 on itself. The slab was cut from the crystal at rev-vdW-DF2's lattice (a = 9.661, c = 4.905 Å), and is 6.8 Å thick, with its lowest 39% of atoms held and Si outermost. In rev-vdW-DF2 it had the lowest surface energy of 18 endings of 3 low-index faces that aren't polar, each in its smallest cell, at chemical potentials midway between those of the film's equilibria with its two neighbouring solids. In rev-vdW-DF2's tests of this slab with Cl, CO and an adatom, a finer k-mesh than the energies' moved an energy of adsorption by up to 0.01 eV (0.7%), a wider cell (where the site was the same) by 0.010 eV (0.5%), and more held layers by 0.11 eV (5.8%), where the percentages are of those energies' mean size.", "method": "Plane-wave PAW DFT. rev-vdW-DF2 made the structures and vibrations, from starts that learned potentials proposed, and r²SCAN+rVV10, optB88-vdW and RPBE are single points on those structures. optB88-vdW is close kin to rev-vdW-DF2, so their agreement shows little, and RPBE has no dispersion, so it binds large fragments too weakly. A star marks what is adsorbed. Each fragment is alone in its cell on a clean face, where a film that grows is crowded and rough. Energies are electronic, with no zero-point energy unless they say so. The slab is Mo30Si24, with its lowest 21 atoms held, in a cell of 1.01 nm² by 22.5 Å, with a dipole correction. Its k-mesh is 2×2 shifted for structures and 3×3 for energies, which are extrapolated from a Gaussian smearing of 0.2 eV. Each energy had a search for lower electronic states. rev-vdW-DF2's also tested for a magnet, and the other methods have spin only where it found one. Free molecules and solids were relaxed in rev-vdW-DF2 too, in cells and meshes of their own, and each method has one cutoff for them and the slab. Atoms count as bonded within 1.22 times the sum of their covalent radii plus 0.1 Å, and hollows of different stacking aren't told apart. Wavenumbers are with the slab held still, so by the reduced mass the stretch of a bond to one of its atoms is too low, by up to about half where that atom is much the lighter.", "search": "The learned potential PET-MAD relaxed 112 starts, which were made by docking it at random sites. It then tried 64 changes to the lowest. Another learned potential relaxed 144 more starts. DFT relaxed 5 of the proposed structures.", "known_errors": ["Against 9 binding energies of H, O and small molecules on Ru, Rh and Ir, derived from measurements, the mean absolute error was 0.33 eV (29% of the mean size) in rev-vdW-DF2, 0.49 (43%) in r²SCAN+rVV10, 0.33 (29%) in optB88-vdW and 0.29 (25%) in RPBE. In rev-vdW-DF2, all of them were too strong. RPBE's error is mostly that of NH₃ and two alkanes, which it binds too weakly or not at all. In rev-vdW-DF2, 7 differences between them of over 0.2 eV (0.61 on average) were 25% off, and 100% had the right sign. So rev-vdW-DF2 missed our pass mark (0.2 eV and 25%, with differences under 50% off and 85% right in sign). Trends between faces are barely tested. No measured case had a halogen, a precursor or a large ligand, or was on Mo or a compound.", "A random 75 early fragments were searched again, about three times as hard and from another seed. In rev-vdW-DF2 that found a state over 0.1 eV lower (3% of a mean formation energy) in 6 of them, by at most 0.8 eV. The larger ones among them had had about 50 to 65 starts on PET-MAD, where later ones have 112."], "first_starts_that_became_something_else_on_PET-MAD": {"SiClF* + Cl*": 12, "SiCl2* + F*": 4, "SiF* + 2 Cl*": 2}, "formation_energy_eV": {"reaction": "HF(g) + SiH4(g) + 2 HCl(g) → SiCl2F* + 3.5 H2(g)", "rev-vdW-DF2": -3.92, "r²SCAN+rVV10": -4.06, "optB88-vdW": -4.04, "RPBE": -2.7, "range": "1.36 eV, 37% of their mean size (0.14 eV without RPBE)", "signs": "agree"}, "in_rev-vdW-DF2": {"bonded": "Si to 1 Mo; Cl to 1 Mo", "bonds_to_the_slab_Å": {"Si2–Mo(s)": [2.47], "Cl3–Mo(s)": [2.65]}, "own_bonds_Å": {"F1–Si2": 1.62, "Si2–Cl3": 2.18, "Si2–Cl4": 2.09}, "bader_charge_e": -0.4, "bader_charges_e": {"F1": -0.86, "Si2": 1.89, "Cl3": -0.69, "Cl4": -0.74}, "work_function_eV": {"clean": 4.92, "with_it": 5.36}, "d_band_centre_of_the_bonded_atoms_when_clean_eV": -0.32, "largest_move_of_a_slab_atom_Å": 0.21, "wavenumbers_cm-1": "25 49 87 114 153 165 181 238 300 393 491 811", "poses_and_their_eV_above_it_on_the_structures_mesh": [["Si to 1 Mo; Cl to 1 Mo", 0.0], ["F to 1 Mo; Si to 2 Mo", 0.04]], "structure_Å": "F1 0.00 0.00 2.62; Si2 0.35 -1.17 1.55; Cl3 -1.39 -2.45 1.82; Cl4 1.79 -2.29 2.57; Mo(s) 0.49 -0.71 -0.87; Mo(s) -1.44 -2.75 -0.81"}, "run_times": ["a search for a fragment's poses with the learned potential PET-MAD (58 atoms): 323 s on 16 vCPUs (AMD EPYC).", "relaxations with a learned potential, and not DFT (58 atoms): 14 s on one shared H100.", "rev-vdW-DF2 relaxation of a slab, 6 runs (54 to 58 atoms): 20 to 214 s each on 16 vCPUs (AMD EPYC, Intel Xeon).", "rev-vdW-DF2 single point on a slab, with a search for lower electronic states, 4 runs (54 to 58 atoms): 14 to 458 s each on 16 vCPUs (AMD EPYC, Intel Xeon).", "r²SCAN+rVV10 single point on a slab, with a search for lower electronic states, 2 runs (54 to 58 atoms): 105 to 107 s each on 16 vCPUs (AMD EPYC, Intel Xeon).", "optB88-vdW single point on a slab, with a search for lower electronic states, 2 runs (54 to 58 atoms): 19 to 101 s each on 16 vCPUs (AMD EPYC, Intel Xeon).", "RPBE single point on a slab, with a search for lower electronic states, 2 runs (54 to 58 atoms): 16 to 18 s each on 16 vCPUs (AMD EPYC).", "rev-vdW-DF2 force constants of an adsorbate by finite differences in the DFT code (58 atoms): 394 s on 16 vCPUs (Intel Xeon)."]}